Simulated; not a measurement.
{"formula": "La5Fe2B6", "space_group": "R-3m", "property": "magnetic moments under pressure", "method": {"name": "r²SCAN, from cells of slightly less and more volume with the shape and atoms relaxed, at 0 K", "program": "dft", "known_error": "In our tests of r²SCAN on three strongly magnetic metals, the net moment's fall with pressure was within 12% of the measured one in two of them, but three times too small in YFe₂, and in 29 crystals whose d ln m/d ln V was 1 or more, another meta-GGA found no magnetic order in half, and typically differed by a factor of two in the rest."}, "notes": ["The remaining notes are on the crystal's structure and ground state.", "r²SCAN puts the magnetic metals Cr, Fe and Co too low in energy beside many of their compounds, so one that has been made can seem unstable, most of all where that element is among its competing phases.", "r²SCAN can give a metal moments that are too large, or that the real one lacks, and can choose the wrong order."], "structure": {"cell": {"a": 5.454, "c": 26.395}, "sites": [["La", "3a", 0, 0, 0], ["La", "6c", 0, 0, 0.248], ["La", "6c", 0, 0, 0.4199], ["Fe", "6c", 0, 0, 0.1221], ["B", "18g", 0.3334, 0, 0.5]], "relaxed_in": "r²SCAN", "starting_structure": "a calculated one, made by putting other elements into a structure from the Materials Project or the Crystallography Open Database and relaxing it with the learned potential PET-OMat"}, "values": {"log_moment_slope_with_log_volume": 1.85, "hydrostatic_bulk_modulus_GPa": 44.7}, "ground_state": {"method": "r²SCAN", "program": "dft", "energy_above_hull_meV_per_atom": 21, "magnetic_order": "antiferromagnetic"}, "notes_on_the_results": {"notes": ["With 2% less and more volume (steps of 0.02 in ln V), and the shape and atoms relaxed, in the same magnetic order, the pressure changes by +0.88 and −0.90 GPa, which is a bulk modulus of 44.7 GPa. Each 1% of volume changes a by 0.11% and c by 0.79%.", "The integral of the spin density's size, which is 0.52 μB per atom, changes by −4.03% when squeezed and by +3.36% when stretched, so d ln m/d ln V is 1.85."]}, "run_times": {"this_property": ["r²SCAN relaxation in a fixed cell, 5 runs (26 atoms, 256 k-points, spin-polarised): from 48 s (2 steps) to 97 s (4 steps) on 16 vCPUs (Intel Xeon), summing to 5.7 min."]}}